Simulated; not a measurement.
{"formula": "Sr2Mn2OSe2F2", "space_group": "I4/mmm", "property": "electronic permittivity and Born charges", "method": {"name": "HSE06 perturbation theory, with the ions held, on the structure from r²SCAN, in its magnetic order", "program": "dft", "known_error": "In our tests of HSE06 on 15 magnetic insulators, beside four in which it gave no value or didn't finish, the electronic permittivity was typically 6% from the measured one, and no crystal's mean error was much over 10%, except in two compounds of Eu, whose values were 20 and 51% too high."}, "notes": ["The indices and the reflectance, at normal incidence, hold well below the gap and above the vibrations, and the polarisability is by Clausius and Mossotti's relation. A single permittivity is a mean over directions, and the single index and the reflectance follow from the mean electronic permittivity. The principal indices are listed lowest first, and the birefringence is their spread.", "Tensors have x along a and y in the plane of a and b, and a Born tensor is that of the atom at its site's listed position, with a row for each direction of the field.", "The structure's stability wasn't tested in HSE06.", "The remaining notes are on the crystal's structure and ground state.", "r²SCAN can choose the wrong magnetic order, or give one to a crystal that really has none."], "caution": "Some of these results are doubtful; see the notes after them.", "values": {"electronic_permittivity": 4.6, "refractive_index": 2.14, "principal_refractive_indices": [1.994, 2.216, 2.216], "birefringence": 0.222, "reflectance_below_the_gap": 0.132, "electronic_polarisability_Å3_per_formula_unit": 21.0, "electronic_permittivity_tensor": [[4.91, 0, 0], [0, 4.91, 0], [0, 0, 3.98]], "born_charges_e": [{"site": "Sr", "mean": 2.76, "tensor": [[2.58, 0, 0], [0, 2.58, 0], [0, 0, 3.13]]}, {"site": "Mn", "mean": 2.32, "tensor": [[2.89, 0, 0], [0, 2.7, 0], [0, 0, 1.39]]}, {"site": "O", "mean": -2.58, "tensor": [[-3.32, 0, 0], [0, -3.32, 0], [0, 0, -1.11]]}, {"site": "Se", "mean": -2.16, "tensor": [[-2.37, 0, 0], [0, -2.37, 0], [0, 0, -1.74]]}, {"site": "F", "mean": -1.63, "tensor": [[-1.34, 0, 0], [0, -1.34, 0], [0, 0, -2.22]]}]}, "structure": {"cell": {"a": 4.128, "c": 18.972}, "sites": [["Sr", "4e", 0, 0, 0.1767], ["Mn", "4c", 0, 0.5, 0], ["O", "2a", 0, 0, 0], ["Se", "4e", 0, 0, 0.4002], ["F", "4d", 0, 0.5, 0.25]], "relaxed_in": "r²SCAN", "starting_structure": "a calculated one from the Materials Cloud three-dimensional crystals database, as copied in the data set Massive Atomic Diversity"}, "ground_state": {"method": "r²SCAN", "program": "dft", "energy_above_hull_meV_per_atom": 0, "magnetic_order": "antiferromagnetic"}, "notes_on_the_results": {"notes": ["The field's k-mesh was a little too coarse. So HSE06's response is corrected by half of the change that PBEsol+U shows from that mesh to a converged one, since HSE06's electronic permittivity changed by about that share in our tests. Uncorrected, the mean electronic permittivity is 4.53.", "Where the gap without exact exchange is narrow or closed, as it is here, HSE06's electronic permittivity can be far off.", "The remaining notes are on the crystal's structure and ground state.", "Without a U, the gap in r²SCAN of a compound with moments on an open d shell can be several times too narrow."]}, "run_times": {"this_property": ["HSE06 single point (9 atoms, 25 k-points, spin-polarised): 22 s on 16 vCPUs (AMD EPYC).", "HSE06 DFPT permittivity and Born charges with their ground state (9 atoms, 25 k-points, spin-polarised): 14 min on 16 vCPUs (AMD EPYC).", "PBEsol+U single point, 2 runs (9 atoms, spin-polarised): 11 s (64 k-points) and 19 s (243 k-points) on 4 vCPUs (AMD EPYC).", "PBEsol+U single point with band energies (9 atoms, 243 k-points, bands at 94 k-points, spin-polarised): 14 s on 16 vCPUs (AMD EPYC).", "PBEsol+U single point with band energies (9 atoms, 243 k-points, bands at 34 k-points, spin-polarised): 21 s on 4 vCPUs (AMD EPYC).", "PBEsol+U DFPT permittivity and Born charges with their ground state (9 atoms, 25 k-points, spin-polarised): 86 s on 4 vCPUs (AMD EPYC).", "PBEsol+U DFPT permittivity and Born charges with their ground state (9 atoms, 100 k-points, 240-point k-mesh for the field's response in a reduced basis, 400-point k-mesh for the sum of the electric susceptibility, spin-polarised): 6.2 min on 16 vCPUs (Intel Xeon).", "Together these used 5.8 vCPU-hours."]}}